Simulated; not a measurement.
{"formula": "Cu2IrO5", "space_group": "C2/c", "property": "electric field gradients and quadrupole couplings", "method": {"name": "r²SCAN", "program": "dft", "known_error": "These runs use the DFT code's usual PAW data, as the ground state did."}, "notes": ["The gradients are for atoms at rest. Vzz is the tensor's principal value of largest size. A coupling is the size of eQVzz/h, for the isotope's tabulated quadrupole moment Q (Stone, IAEA, INDC(NDS)-0833, 2021). A site's number counts its element's sites in the structure's order.", "Spin–orbit coupling is left out, which can move the gradients at and beside Ir. In our tests it moved some heavy elements' by next to nothing, and Bi's in Bi₂Se₃ by over half.", "The gradient at Ir depends on how its open d shell is filled, which spin–orbit coupling, left out here, can change. In our tests on four salts of Fe with nearly degenerate d orbitals, the splittings were mostly 1.6 to 3 times too large.", "The remaining notes are on the crystal's structure and ground state.", "r²SCAN binds monovalent Cu in oxides too weakly against divalent Cu and the metal, by about 0.1 eV for each Cu atom in our test against measurement. So it makes Cu₂O unstable against CuO and Cu, though the real one is stable.", "Without a U, r²SCAN can turn an insulating oxide or halide with moments into a metal.", "r²SCAN can give a metal moments that are too large, or that the real one lacks, and can choose the wrong order."], "caution": "Some of these results are doubtful; see the notes after them.", "structure": {"cell": {"a": 9.669, "b": 5.281, "c": 6.977, "beta": 111.84}, "sites": [["Cu", "8f", 0.1281, 0.4767, 0.2183], ["Ir", "4a", 0, 0, 0], ["O", "4e", 0, 0.8306, 0.25], ["O", "8f", 0.0781, 0.3366, 0.4507], ["O", "8f", 0.1899, 0.1389, 0.1454]], "relaxed_in": "r²SCAN", "starting_structure": "a calculated one from the Alexandria database"}, "values": {"sites": {"Cu": {"Vzz_1e21_V_per_m2": -8.77, "asymmetry": 0.73, "isotope": "63Cu", "quadrupole_coupling_size_MHz": 46.7, "highest_NQR_line_MHz": 25.3}, "Ir": {"Vzz_1e21_V_per_m2": -16.8, "asymmetry": 0.46, "isotope": "191Ir", "quadrupole_coupling_size_MHz": 331, "highest_NQR_line_MHz": 171}, "O1": {"Vzz_1e21_V_per_m2": 6.96, "asymmetry": 0.5, "isotope": "17O", "quadrupole_coupling_size_MHz": 4.31, "highest_NQR_line_MHz": 1.24}, "O2": {"Vzz_1e21_V_per_m2": -5.76, "asymmetry": 0.74, "isotope": "17O", "quadrupole_coupling_size_MHz": 3.57, "highest_NQR_line_MHz": 0.984}, "O3": {"Vzz_1e21_V_per_m2": -6.58, "asymmetry": 0.48, "isotope": "17O", "quadrupole_coupling_size_MHz": 4.07, "highest_NQR_line_MHz": 1.17}}}, "ground_state": {"method": "r²SCAN", "program": "dft", "energy_above_hull_meV_per_atom": 70, "magnetic_order": "antiferromagnetic"}, "notes_on_the_results": {"notes": ["By Löwdin's projections in the DFT code, Ir's d orbitals hold 6.79 electrons, and dxy + dx²−y² − (dxz + dyz)/2 − dz² is −0.22, with z along the axis of Vzz. These counts move charge from anions to cations, so they compare only between sites with like neighbours, and to about 0.03 electron. A positive imbalance makes Vzz more positive, but uneven p orbitals, which aren't counted, often outweigh it.", "The gradient at Ir is less sure than the known error says.", "At Cu, O1, O2 and O3, a coarser mesh of k-points may change the gradient by up to a quarter, or by 0.04 × 10²¹ V/m² where it is small.", "The gradients are those of the magnetic state, whose order, uneven filling of the orbitals or slight distortion can give a site a gradient or an asymmetry that the structure's symmetry forbids. Where it makes a site's atoms differ, the largest is given. Vzz runs from −16.8 to −11.0 at Ir, from −8.77 to +3.45 at Cu, from −5.76 to −5.25 at O2 and from −6.58 to −6.24 at O3. An NQR line leaves out the hyperfine field of that order, which would split it.", "The remaining notes are on the crystal's structure and ground state.", "In its magnetic order, a distortion strains the crystal by up to 1.0% and shifts atoms by up to 0.05 Å, which is averaged out in the structure that is given."]}, "run_times": {"this_property": ["r²SCAN single point with electric field gradients (32 atoms, 336 k-points, spin-polarised): 3.9 min on 16 vCPUs (Intel Xeon).", "r²SCAN single point with electric field gradients on a coarser k-mesh as a check (32 atoms, 160 k-points, spin-polarised): 2.8 min on 16 vCPUs (Intel Xeon).", "r²SCAN single point (32 atoms, 270 k-points, spin-polarised): 4.9 min on 16 vCPUs (AMD EPYC).", "Together these used 3.1 vCPU-hours."]}}